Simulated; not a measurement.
{"formula": "Ra2MgPtO6", "space_group": "Fm-3m", "property": "magnetic ground state among collinear orders", "method": {"name": "r²SCAN", "program": "dft", "known_error": "On oxides and halides that come out as metals without a U in our tests, it told rightly whether a magnet has a net moment or is an antiferromagnet in 25 of 44, and gave moments to 32 of 38 that have no magnetic order."}, "notes": ["The moments are spins alone, and a site's is that within a sphere whose radius is about 0.4 of its atom's shortest bond.", "The values with spin–orbit coupling rest on a further run, with no atom moved and the spins started along c. All the others leave it out.", "Nearly all the compounds of Ra from which the hull is built are copies of like elements' compounds, so a missing competing phase is likelier than usual.", "Without a U, r²SCAN can turn an insulating oxide or halide with moments into a metal.", "The magnetic orders were compared without spin–orbit coupling, which is strong on Pt, and can change which is lowest.", "r²SCAN can give a metal moments that are too large, or that the real one lacks, and can choose the wrong order."], "caution": "Some of these results are doubtful; see the notes after them.", "structure": {"cell": {"a": 8.212}, "sites": [["Ra", "8c", 0.25, 0.25, 0.25], ["Mg", "4a", 0, 0, 0], ["Pt", "4b", 0.5, 0.5, 0.5], ["O", "24e", 0.2596, 0, 0]], "relaxed_in": "r²SCAN", "starting_structure": "a guess, made by putting other elements into another crystal's structure, with its cell estimated from like compounds, by learned potentials and a fit to DFT's volumes"}, "values": {"magnetic_order": "ferromagnetic", "kind_of_order_is_decided_in_this_method": true, "net_moment_μB_per_formula_unit": 2.0, "magnetisation_T": 0.17, "site_moments_μB": {"Pt": 0.54, "O": 0.19}, "spin_polarisation_at_fermi_level_percent": -100, "whole_band_gap_of_the_insulating_spin_eV": 2.33, "with_spin_orbit": {"sizes_of_spin_moments_μB": {"Pt": 0.49, "O": 0.18}, "net_spin_moment_μB_per_formula_unit": 1.84}, "without_it_on_the_same_k_points": {"sizes_of_spin_moments_μB": {"Pt": 0.54, "O": 0.19}, "net_spin_moment_μB_per_formula_unit": 2.0}, "list_of_orders": [{"order": "parallel spins", "energy_meV_per_magnetic_atom": 0}, {"order": "spins opposed in 1/4 of the Pt–Pt pairs at 5.81 Å", "energy_meV_per_magnetic_atom": 20}, {"order": "spins opposed in half of the Pt–Pt pairs at 5.81 Å", "energy_meV_per_magnetic_atom": 58}, {"order": "spins opposed in 2/3 of the Pt–Pt pairs at 5.81 Å", "energy_meV_per_magnetic_atom": 95}]}, "ground_state": {"method": "r²SCAN", "program": "dft", "energy_above_hull_meV_per_atom": 11}, "notes_on_the_results": {"notes": ["By their coarse meshes of k-points, the list's energies can be several meV off.", "The polarisation is averaged over about 0.1 eV, and is negative since it favours the minority spin.", "This is the lowest state found from nine collinear starts. The list's distances and energies, per Pt, are from rougher runs with fewer k-points, on the structure relaxed from parallel spins. With the two compared states relaxed and with the full k-points, the best other state of short period (spins opposed in half of the pairs at 5.81 Å) lies 56 meV per Pt higher. An order that turns over less often, as with two layers up and two down, or unevenly, as with one spin in four, lies closer to parallel spins, at +24 meV per Pt with the full k-points, but isn't counted as the best other state. The list leaves out the state without moments, which lies at +203.", "It is a half-metal, with its gap in the majority spin.", "By the formula's charges, its Pt has four 5d electrons, and in an octahedron spin–orbit coupling usually leaves such an ion with no moment (J = 0). So the real crystal may well have no moments on Pt, and no order of them. In our tests K₂OsBr₆ and Ba₂YIrO₆ kept their moments even with the coupling, though both are really non-magnetic (Warzanowski et al., doi:10.1103/PhysRevB.108.125120, 2023; and Hammerath et al., arXiv:1707.06027, 2017)."]}}